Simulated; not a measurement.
{"formula": "NaBa4Bi3O12", "space_group": "Im-3m", "property": "large polarons", "method": {"name": "r²SCAN, by Fröhlich's model and Feynman's solution of it, from the band masses, the Born charges and the vibrations at Γ", "program": "dft", "known_error": "In our tests on six simple semiconductors and halides, the electrons' coupling lay within 20% of the value that follows from measurements in five (listed by Devreese, arXiv:cond-mat/0004497) and was half of it in CuCl (whose measured phonon we took from memory), and holes, edges of d or f bands and compounds of Pb, Bi or Po weren't tested."}, "notes": ["Spin–orbit coupling is left out. Where an edge is made of the levels of Bi, other than s levels, it can change that carrier's mass severalfold, and the other values change with the mass.", "Masses are in electron masses, at the polar phonons' energy from each band edge, and α is the Fröhlich coupling. The model leaves out short-range forces, which can trap a carrier whatever its α.", "The remaining notes are on the crystal's structure and ground state.", "The gap in r²SCAN is typically 20 to 30% too narrow, by our tests."], "caution": "Some of these results are doubtful; see the notes after them.", "values": {"electron_frohlich_coupling": null, "electron_polaron_binding_meV": null, "electron_polaron_mass_m_e": null, "hole_frohlich_coupling": null, "hole_polaron_binding_meV": null, "hole_polaron_mass_m_e": null, "mean_longitudinal_polar_phonon_meV": null}, "structure": {"cell": {"a": 8.559}, "sites": [["Na", "2a", 0, 0, 0], ["Ba", "8c", 0.25, 0.25, 0.25], ["Bi", "6b", 0, 0.5, 0.5], ["O", "12d", 0.25, 0, 0.5], ["O", "12e", 0.2663, 0, 0]], "relaxed_in": "r²SCAN", "starting_structure": "a calculated one from the Materials Project"}, "ground_state": {"method": "r²SCAN", "program": "dft", "energy_above_hull_meV_per_atom": 0, "magnetic_order": "none"}, "notes_on_the_results": {"notes": ["A vibration at Γ is imaginary, at 79i cm⁻¹, so the crystal would distort. That vibration's kinetic energy is 100% O.", "ε∞ is 4.65. What follows is for the undistorted crystal, and leaves out any vibration that stays imaginary with the long wave's own field. By the others, 1/ε∞ − 1/ε₀, as a mean over directions, is 0.185. The longitudinal polar modes that screen most lie between 15 and 84 meV. One mean stands for them only roughly. Of all this, only ε∞ counts as a value.", "Electrons: the conductivity mass is 0.32, and α uses ⟨√m⟩² = 0.32. Summed over the polar modes, α is 1.92, and with a mean phonon of 44 meV the length √(ħ/2mω) is 16.3 Å. The polaron is bound by 87.1 meV, and its mass is 0.47. None of these numbers for the electrons counts as a value, since the crystal would distort.", "Holes: the conductivity mass is 2.1, and α uses ⟨√m⟩² = 1.9, over 3 bands. Summed over the polar modes, α is 4.66, and with a mean phonon of 44 meV the length √(ħ/2mω) is 6.7 Å. The polaron is bound by 221 meV, and its mass is 7.5. The bands' mixing, which is left out, would make the polaron heavier. By direction and band, the masses run from about 0.86 to 15 or more, so one mass stands for them only roughly. None of these numbers for the holes counts as a value, since the crystal would distort.", "With so narrow a calculated gap, ε∞ and a light band's mass can be far off, and the polarons' values with them."]}, "run_times": {"this_property": ["r²SCAN DFPT Γ-point phonons, permittivity and Born charges with their ground state (20 atoms, 5×5×5 k-mesh, further k-points of its own for the field's response): 1.8 min on 16 vCPUs (AMD EPYC).", "r²SCAN single point with band energies, 2 runs (20 atoms, 3×3×3 k-mesh, bands at 49 k-points): 8 to 9 s each on 16 vCPUs (AMD EPYC).", "Together these used 33 vCPU-minutes."]}}